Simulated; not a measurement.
{"formula": "Cu6CoF12", "space_group": "P-1", "property": "magnetic ground state among collinear orders", "method": {"name": "r²SCAN+U (U = 3 eV on Cu and 2.3 eV on Co)", "program": "dft", "known_error": "On oxides and halides with a U in our tests, it told rightly whether a magnet has a net moment or is an antiferromagnet in 158 of 184, missed measured ordered moments by 0.3 μB on average, and gave an order to 10 of 11 that really have none. Its competing phases and elements may have used one too. Put on one zero, their energies agreed within 0.13 meV per atom in nine of ten, but about one magnetic run in fifty ended in another state."}, "notes": ["The moments are spins alone, and a site's is that within a sphere whose radius is about 0.4 of its atom's shortest bond.", "A label such as Cu1 counts that element's sites, in the structure's order."], "caution": "Some of these results are doubtful; see the notes after them.", "values": {"magnetic_order": "ferrimagnetic", "kind_of_order_is_decided_in_this_method": false, "net_moment_μB_per_formula_unit": 1.0, "magnetisation_T": 0.053, "site_moments_μB": {"Cu1": 0.57, "Cu2": 0.6, "Cu3": 0.46, "Co": -2.61, "F2": 0.07, "F5": 0.09, "F6": 0.07}, "spin_polarisation_at_fermi_level_percent": -100, "whole_band_gap_of_the_insulating_spin_eV": 3.22, "list_of_orders": [{"order": "the ground state's order (spins opposed in none of the Cu3–Cu3 pairs at 3.09 Å, none of the Cu1–Cu2 pairs at 3.17 Å, all of the Co–Cu2 pairs at 3.29 Å, none of the Cu1–Cu1 pairs at 3.31 Å, all of the Co–Cu1 pairs at 3.67 Å, all of the Co–Cu2 pairs at 3.76 Å and all of the Co–Cu3 pairs at 3.82 Å)", "energy_meV_per_magnetic_atom": -7.6}, {"order": "spins opposed in all of the Cu3–Cu3 pairs at 3.09 Å, none of the Cu1–Cu2 pairs at 3.17 Å, all of the Co–Cu2 pairs at 3.29 Å, none of the Cu1–Cu1 pairs at 3.31 Å, all of the Co–Cu1 pairs at 3.67 Å, all of the Co–Cu2 pairs at 3.76 Å and none of the Co–Cu3 pairs at 3.82 Å", "energy_meV_per_magnetic_atom": -3.8}, {"order": "spins opposed in all of the Cu3–Cu3 pairs at 3.09 Å, none of the Cu1–Cu2 pairs at 3.17 Å, all of the Co–Cu2 pairs at 3.29 Å, all of the Cu1–Cu1 pairs at 3.31 Å, none of the Co–Cu1 pairs at 3.67 Å, all of the Co–Cu2 pairs at 3.76 Å and all of the Co–Cu3 pairs at 3.82 Å", "energy_meV_per_magnetic_atom": -0.5}, {"order": "parallel spins", "energy_meV_per_magnetic_atom": 0}]}, "structure": {"cell": {"a": 6.073, "b": 6.076, "c": 6.303, "alpha": 99.45, "beta": 101.17, "gamma": 98.39}, "sites": [["Cu", "2i", 0.1526, 0.5803, 0.3263], ["Cu", "2i", 0.268, 0.084, 0.6052], ["Cu", "2i", 0.3874, 0.6767, 0.8882], ["Co", "1a", 0, 0, 0], ["F", "2i", 0.0495, 0.6813, 0.8852], ["F", "2i", 0.1312, 0.3507, 0.5862], ["F", "2i", 0.1765, 0.9716, 0.2935], ["F", "2i", 0.3042, 0.111, 0.9214], ["F", "2i", 0.3627, 0.7846, 0.604], ["F", "2i", 0.4031, 0.5696, 0.1767]], "relaxed_in": "r²SCAN+U (U = 3 eV on Cu and 2.3 eV on Co)", "starting_structure": "a calculated one from the Alexandria database"}, "ground_state": {"method": "r²SCAN+U", "program": "dft", "energy_above_hull_meV_per_atom": 82}, "notes_on_the_results": {"notes": ["By their coarse meshes of k-points, the list's energies can be several meV off.", "The polarisation is averaged over about 0.1 eV, and is negative since it favours the minority spin.", "The lowest calculated mixture of competing phases rests on the fitted energy of Cu, with which that metal's compounds are usually off by 0.1 eV for each of its atoms, and seldom by over 0.3. Alloys and other metal-rich compounds of Cu are left out in r²SCAN+U, and one of them might lower the mixture.", "The magnetic order is undecided, since the lowest states are too close to rank with confidence. One of them has opposed spins and no net moment, and the values are for another. Spins are parallel out to 3.21 Å, and opposed in all of the Co–Cu2 pairs at 3.29 Å and in none of the Cu1–Cu1 pairs at 3.31 Å. The pairs that F bridges at over 140° are Co–F–Cu at 3.76 Å (149°), all opposed.", "This is the lowest state found from 47 collinear starts. The list's distances and energies, per Cu or Co atom, are from rougher runs with fewer k-points, on the structure relaxed from parallel spins. With the full k-points, and relaxed only where that promised a gain, this state lies 7.6 meV per Cu or Co atom below parallel spins. Relaxing this order promised next to no gain, so its structure is the one to which the parallel start relaxed. The list leaves out further states, from 0.0 up.", "The electrons with a U may settle in several states, and this is the lowest that a search found in this cell.", "The ground state's Fermi level lies about 0.3 eV above a gap of about 1.4 eV, with 2 electrons between them for every 19 atoms. It is a half-metal, with its gap in the majority spin.", "The crystal comes out as a metal with its U, which suits insulators: a U favours moments, and an order of charges or orbitals that would open a gap can be missed."]}}